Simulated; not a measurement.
{"material": "amorphous Si₃₅Ge₃₁Se₃₄", "nominal_atomic_percent": {"Ge": 31.0, "Se": 34.0, "Si": 35.0}, "how_its_cells_were_made": "A learned potential (a NEP) cooled 6 melts of about 100 atoms (starting temperature 1200 K) at 0.7 K/ps, under 0.3 GPa, and another, PET-MAD, annealed them. VASP, in r²SCAN+rVV10 without spin, then relaxed each glass's atoms and volume at 0 K. The melts were cooled under a load, which was chosen to bring six trial glasses near their measured densities. So fast a quench leaves more disorder than a real glass has, and the composition may really crystallise or unmix.", "cell": "Number 2 of 6. One cell's values scatter about the glass's.", "atoms_in_the_cell": {"Ge": 31, "Se": 34, "Si": 35}, "structure": {"method": "A learned potential's quench, last relaxed in r²SCAN+rVV10 by our DFT code.", "cubic_cell_side_angstrom": 13.411, "positions_angstrom": {"Ge": [[11.95, 1.21, 12.84], [3.72, 9.47, 9.71], [12.65, 1.56, 1.84], [13.0, 11.38, 3.88], [4.91, 8.03, 5.43], [8.38, 12.81, 11.44], [9.36, 3.13, 10.65], [11.72, 5.39, 12.83], [6.06, 11.76, 8.3], [6.83, 12.03, 13.36], [1.98, 3.71, 5.83], [10.53, 3.2, 12.75], [0.62, 8.09, 4.89], [0.81, 4.98, 12.69], [2.95, 5.78, 6.86], [3.52, 7.61, 11.38], [9.12, 0.46, 4.25], [8.29, 11.56, 9.32], [0.37, 7.7, 8.81], [2.64, 9.07, 5.88], [11.77, 10.36, 7.18], [11.36, 13.21, 3.18], [9.15, 5.46, 9.91], [10.86, 12.69, 11.58], [11.52, 13.31, 9.34], [1.43, 6.44, 10.7], [9.33, 5.67, 3.99], [5.32, 9.43, 7.79], [1.06, 11.97, 11.93], [11.86, 9.37, 4.86], [8.27, 9.25, 10.1]], "Se": [[7.6, 2.38, 4.23], [11.57, 5.77, 1.8], [13.19, 10.41, 1.65], [0.03, 0.63, 5.68], [5.84, 0.05, 6.68], [2.52, 3.56, 1.98], [13.31, 2.48, 10.97], [12.02, 3.55, 7.79], [2.97, 11.23, 4.9], [5.93, 4.27, 8.44], [7.09, 9.09, 12.25], [7.76, 5.49, 5.83], [4.51, 3.93, 11.99], [10.09, 12.35, 1.23], [9.41, 2.47, 1.31], [2.98, 10.34, 1.03], [7.6, 1.53, 10.63], [8.37, 9.2, 5.52], [1.11, 7.17, 0.91], [2.27, 4.71, 9.1], [10.66, 6.82, 7.24], [2.48, 1.28, 12.8], [6.17, 0.87, 0.73], [7.5, 12.09, 3.84], [9.39, 0.55, 6.64], [4.74, 13.08, 10.17], [3.78, 2.24, 5.24], [0.44, 6.34, 6.67], [11.03, 4.06, 4.73], [5.79, 9.15, 3.13], [0.19, 9.62, 11.49], [6.25, 4.35, 1.66], [2.88, 13.33, 2.56], [3.81, 6.23, 3.43]], "Si": [[5.39, 6.07, 11.75], [1.19, 1.34, 9.26], [4.46, 11.42, 13.07], [4.24, 3.6, 9.77], [8.11, 11.14, 1.87], [0.59, 11.25, 7.81], [10.44, 8.63, 10.73], [0.38, 12.64, 9.64], [6.99, 7.91, 8.65], [4.85, 7.58, 1.82], [8.25, 3.91, 2.64], [1.07, 4.29, 3.6], [6.8, 5.92, 9.87], [8.45, 7.38, 6.89], [4.06, 0.09, 0.61], [1.64, 1.51, 1.54], [3.51, 1.44, 9.15], [3.15, 8.19, 0.3], [9.84, 8.21, 4.01], [3.32, 11.41, 11.05], [1.9, 9.39, 8.17], [1.82, 12.6, 6.34], [3.65, 0.7, 6.9], [10.16, 12.11, 7.81], [11.08, 10.2, 0.88], [0.48, 2.35, 7.21], [1.51, 6.56, 3.17], [11.46, 10.32, 11.97], [9.89, 6.67, 11.92], [8.38, 7.6, 0.12], [11.51, 8.44, 8.65], [9.24, 9.03, 1.84], [11.36, 2.25, 9.54], [6.41, 6.35, 0.53], [12.31, 3.82, 2.85]]}}, "density": {"method": "The volume that VASP's r²SCAN+rVV10 gave after the learned potential's quench.", "known_error": "It was about 4% under the measured density in 32 chalcogenide glasses and films.", "g_per_cm3": 4.08}, "thermal_conductivity": {"method": "Calculated by the harmonic theory of Allen and Feldman, in r²SCAN+rVV10 without spin, by our plane-wave PAW DFT code. That relaxed the cell's atoms again at its volume, to 0.003 eV/Å, and found its force constants by perturbation theory, at 300 eV and Γ. They were interpolated to 4×4×4 wavevectors, with the long-ranged forces of the Born charges. A mode's diffusivity sums its couplings to the others by the heat flux, and we gave that sum's delta function a Gaussian's standard deviation of 0.61 meV, which is four spacings of the lower half of the modes. The modes have Bose–Einstein statistics, and the structure is frozen at every temperature. Anharmonicity, the long free paths of sound waves, any electrons' heat and a film's interfaces are left out.", "known_error": "It usually reads low, and it failed its check on changes. For about 35 chalcogenide glasses and films at room temperature, it gave a median of about 0.75 of the measured value, and 0.6 to 1.15 for eight in ten. Most bulk selenides read about 0.7, as did Ge₂Sb₂Te₅, the best-measured film, while one laboratory's films and two Te-rich glasses mostly read high. It followed the changes among bulk Ge–Ga–Se glasses, but among like tellurides it did worse than assuming none. Other temperatures are unchecked, and many such glasses soften or crystallise below 600 K.", "at_300_k_w_per_m_k": 0.254, "along_x_y_and_z_at_300_k_w_per_m_k": [0.237, 0.27, 0.256], "by_temperature_w_per_m_k": {"100 K": 0.211, "150 K": 0.234, "200 K": 0.245, "250 K": 0.251, "300 K": 0.254, "400 K": 0.258, "500 K": 0.26, "600 K": 0.261}}, "dielectric_response": {"method": "Perturbation theory in r²SCAN+rVV10 by our DFT code, on one shifted k-point, with the ions' part from the harmonic modes at Γ. One soft mode can dominate that part in a cell.", "known_error": "These weren't checked against measurements, and defect levels in a quenched cell's gap can inflate them. In 99 chalcogenide cells the electronic constant was a median 6% above that of a method in VASP, and the static one 9%. In this cell, the program warned that the k-points may be too few for this response.", "electronic_dielectric_constant": 11.8, "static_dielectric_constant": 15.4, "mean_born_charges_e": {"Ge": 0.78, "Se": -1.81, "Si": 1.07}}, "run_times": ["r²SCAN+rVV10 relaxation, perturbation theory with a field and Allen–Feldman sums in our DFT code (100 atoms): 639 s on 16 vCPUs (AMD EPYC)."]}